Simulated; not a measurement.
{"material": "amorphous Al₆₂La₃₈ oxide", "nominal_atomic_percent": {"Al": 24.8, "La": 15.2, "O": 60.0}, "how_its_cells_were_made": "The learned potential PET-MAD-S 1.6 cooled 6 melts of about 100 atoms (starting temperature 3300 to 3800 K) at 74 to 84 K/ps, with its pressure corrected to DFT's, to 45% of their starting temperature, and then to 300 K in a few ps. VASP, in r²SCAN+rVV10 without spin, then relaxed each glass's atoms and volume at 0 K. Springs kept the hot anions from pairing. So fast a quench leaves more disorder than a real glass has, and the composition may really crystallise or unmix.", "cell": "Number 5 of 6. One cell's values scatter about the glass's.", "atoms_in_the_cell": {"Al": 25, "La": 15, "O": 60}, "structure": {"method": "A learned potential's quench, last relaxed in r²SCAN+rVV10 by our DFT code.", "cubic_cell_side_angstrom": 11.005, "positions_angstrom": {"Al": [[1.38, 6.74, 9.16], [1.56, 2.6, 9.16], [7.56, 0.36, 0.31], [3.88, 4.6, 9.4], [2.34, 11.0, 8.18], [2.8, 9.89, 5.79], [4.97, 4.4, 1.28], [5.57, 8.45, 5.13], [10.17, 3.78, 7.71], [2.53, 7.56, 4.3], [1.64, 9.84, 10.77], [4.82, 8.58, 2.32], [6.39, 8.35, 10.43], [3.62, 1.9, 6.31], [10.82, 5.31, 4.96], [7.79, 5.95, 0.63], [10.52, 4.64, 10.58], [5.12, 0.11, 4.27], [2.08, 4.74, 6.85], [9.89, 7.35, 2.78], [6.54, 2.51, 2.77], [1.13, 9.53, 2.72], [5.14, 4.53, 6.54], [1.24, 2.76, 1.09], [10.32, 0.27, 1.3]], "La": [[0.24, 1.41, 5.11], [9.49, 3.44, 2.5], [4.1, 7.39, 7.71], [7.84, 6.47, 7.74], [7.44, 6.08, 4.18], [9.61, 0.34, 8.3], [2.1, 6.63, 1.05], [2.73, 3.91, 3.76], [10.58, 8.49, 6.14], [3.85, 0.91, 0.91], [7.22, 2.96, 9.87], [7.59, 2.55, 5.87], [5.54, 10.83, 8.47], [9.65, 8.41, 10.55], [8.35, 10.5, 3.9]], "O": [[0.0, 3.53, 9.28], [10.71, 1.94, 1.13], [6.22, 7.32, 6.23], [1.76, 6.59, 7.49], [7.2, 1.35, 7.87], [5.71, 8.48, 8.83], [7.46, 6.91, 10.2], [0.95, 1.1, 8.54], [2.87, 10.68, 9.89], [8.86, 4.58, 0.18], [3.31, 7.71, 2.76], [4.87, 3.84, 10.62], [1.35, 10.47, 6.65], [7.52, 9.72, 10.42], [5.04, 2.84, 6.06], [6.45, 5.3, 1.5], [3.49, 5.11, 1.87], [9.47, 6.25, 5.93], [3.6, 0.44, 5.17], [6.03, 10.09, 5.38], [10.96, 10.38, 10.9], [8.69, 10.66, 1.53], [0.27, 3.72, 4.13], [6.38, 1.27, 4.0], [3.52, 9.69, 7.46], [3.61, 5.26, 5.98], [8.65, 1.23, 10.17], [9.26, 8.33, 4.07], [9.58, 10.55, 5.93], [4.92, 2.94, 2.31], [5.2, 8.3, 0.67], [9.81, 5.71, 3.43], [9.18, 1.7, 4.12], [5.14, 5.09, 8.23], [2.58, 3.87, 8.39], [0.31, 4.59, 6.64], [4.76, 10.33, 2.74], [5.99, 7.94, 3.51], [6.79, 4.82, 6.06], [1.41, 8.26, 10.05], [0.63, 4.44, 0.97], [8.58, 4.3, 8.24], [1.66, 9.15, 4.4], [2.27, 2.43, 10.74], [8.74, 7.15, 1.48], [7.43, 2.02, 1.36], [3.77, 8.31, 5.36], [7.42, 3.78, 3.63], [2.94, 6.06, 9.86], [9.51, 8.55, 8.21], [10.9, 6.22, 9.94], [2.23, 9.95, 1.41], [2.2, 2.17, 2.42], [0.34, 8.03, 2.09], [2.25, 2.89, 5.89], [9.85, 2.27, 6.88], [5.86, 0.79, 10.64], [1.36, 6.27, 4.55], [10.96, 10.79, 2.91], [3.61, 1.25, 7.9]]}}, "density": {"method": "The volume that VASP's r²SCAN+rVV10 gave after the learned potential's quench.", "known_error": "It was 4% from the measured density (root mean square) in 45 oxide glasses and dense films.", "g_per_cm3": 4.63}, "thermal_conductivity": {"method": "Calculated by the harmonic theory of Allen and Feldman, in r²SCAN+rVV10 without spin, by our plane-wave PAW DFT code. That relaxed the cell's atoms again at its volume, to 0.003 eV/Å, and found its force constants by perturbation theory, at 500 eV and Γ. They were interpolated to 4×4×4 wavevectors, with the long-ranged forces of the Born charges. A mode's diffusivity sums its couplings to the others by the heat flux, and we gave that sum's delta function a Gaussian's standard deviation of 1.2 meV, which is four spacings of the lower half of the modes. The modes have Bose–Einstein statistics, and the structure is frozen at every temperature. Anharmonicity, the long free paths of sound waves, any electrons' heat and a film's interfaces are left out.", "known_error": "It usually reads low, and it failed its check on films. For about 55 bulk oxide glasses at room temperature, it gave a median 0.8 of the measured value, and 0.65 to 1.1 for eight in ten. About a quarter of those were measured as diffusivities, which we multiplied by our own heat capacities. For 19 oxide and nitride films the median was 0.8 too, but that range was 0.5 to 1.6, and it predicted the changes between one laboratory's films no better than assuming none. In–Zn and In–Ga–Zn oxides read 0.45 to 0.75, and no oxide of Hf or Zr could be checked. Other temperatures are nearly unchecked, and the cold values can be much lower still, as Si₃N₄'s was at 100 K.", "at_300_k_w_per_m_k": 0.894, "along_x_y_and_z_at_300_k_w_per_m_k": [0.8, 0.925, 0.957], "by_temperature_w_per_m_k": {"100 K": 0.419, "150 K": 0.602, "200 K": 0.734, "250 K": 0.827, "300 K": 0.894, "400 K": 0.978, "500 K": 1.03, "600 K": 1.05}}, "dielectric_response": {"method": "Perturbation theory in r²SCAN+rVV10 by our DFT code, on a shifted 2×2×2 mesh, with the ions' part from the harmonic modes at Γ. One soft mode can dominate that part in a cell.", "known_error": "These weren't themselves checked against measurements. In 356 oxide cells both constants were a median 2% above those of a method in VASP, whose static constant erred by about 25% against measured oxides. That one was 1.6 to 1.8 times too high for five of nine films with much La or Zr, and only 0.4 to 0.6 of the four highest measured constants, those of Nb₂O₅, SrTa₂O₆, LaLuO₃ and a bismuth borate.", "electronic_dielectric_constant": 3.41, "static_dielectric_constant": 14.9, "mean_born_charges_e": {"Al": 2.69, "La": 3.96, "O": -2.11}}, "run_times": ["r²SCAN+rVV10 relaxation, perturbation theory with a field and Allen–Feldman sums in our DFT code (100 atoms): 479 s on 16 vCPUs (AMD EPYC)."]}